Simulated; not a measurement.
{"fragment": "NH3", "formula": "H3N", "covered_by": "acac*, 3 in the cell, or 1.8 a nm²", "abbreviations": {"acac": "acetylacetonate, C5H7O2"}, "face": "Ru(10-15)", "about": "Part of a network of reactions for the thermal atomic layer deposition of Ru on itself. The slab was cut from the crystal at rev-vdW-DF2's lattice (a = 2.711, c = 4.276 Å), and is 7.2 Å thick, with its lowest 50% of atoms held. It has narrow (0001) terraces, between steps of both close-packed sorts. In rev-vdW-DF2's tests of this slab with Cl, CO and an adatom, a finer k-mesh than the energies' moved an energy of adsorption by up to 0.01 eV (0.6%), a wider cell (where the site was the same) by 0.01 eV (0.6%), and more held layers by 0.13 eV (7.0%), where the percentages are of those energies' mean size.", "method": "Plane-wave PAW DFT in our DFT code. rev-vdW-DF2 made the structures and vibrations, from starts that learned potentials proposed, and r²SCAN+rVV10, optB88-vdW and RPBE are single points on those structures. optB88-vdW is close kin to rev-vdW-DF2, so their agreement shows little. RPBE has no dispersion, so it binds large fragments too weakly, to the slab and to each other. A star marks what is adsorbed. Energies are electronic, with no zero-point energy unless they say so. PET-MAD ran with D3 dispersion. The slab is Ru100, with its lowest 50 atoms held, in a cell of 1.69 nm² by 25 Å, with a dipole correction. Its k-mesh is 2×2 shifted for structures and 2×2 shifted for energies, which are extrapolated from a Gaussian smearing of 0.2 eV. Each energy had a search for lower electronic states. rev-vdW-DF2's also tested for a magnet, and the other methods have spin only where it found one. In a bond or a structure the slab's atoms are marked (s) and the layer's (l), and z is from the slab's highest atom under the layer alone. Atoms count as bonded within 1.22 times the sum of their covalent radii plus 0.1 Å, and hollows of different stacking aren't told apart. Wavenumbers are with the slab held still, so by the reduced mass the stretch of a bond to one of its atoms is too low, by up to about half where that atom is much the lighter. The layer is held still too, so the stretch of a heavy atom's bond to one of its light atoms can be several times too low. The layer's copies are spectators, and whatever the equation names is added to them. Every structure has that same count, which stay whole on the slab but are arranged anew, and its energy is taken against the layer alone, as its own search arranged it, which needn't be the lowest way. What is added can squeeze the spectators into the rest of a small cell, which can cost more than on a wide face at this coverage. Only a metal atom that is added, bare or in a complex, may bond to spectators, and not if one of its ligands is their like. Any other bond to one counts as another species, and so as another step. Whether such a layer would form, or last at a process's temperature, isn't tested here.", "the_layer_alone_in_rev-vdW-DF2": {"copies_by_their_bonds": {"C to 1 Ru (×2); O to 1 Ru; O to 2 Ru": 1, "O to 2 Ru (×2)": 1, "C to 1 Ru (×2); O to 1 Ru (×2)": 1}}, "known_errors": ["Against 9 binding energies of H, O and small molecules on Ru, Rh and Ir, derived from measurements, the mean absolute error was 0.33 eV (29% of the mean size) in rev-vdW-DF2, 0.49 (43%) in r²SCAN+rVV10, 0.33 (29%) in optB88-vdW and 0.29 (25%) in RPBE. In rev-vdW-DF2, all of them were too strong. RPBE's error is mostly that of NH₃ and two alkanes, which it binds too weakly or not at all. In rev-vdW-DF2, 7 differences between them of over 0.2 eV (0.61 on average) were 25% off, and 100% had the right sign. So rev-vdW-DF2 missed our pass mark (0.2 eV and 25%, with differences under 50% off and 85% right in sign). Trends between faces are barely tested. No measured case had a halogen, a precursor or a large ligand, or was on Mo or a compound.", "That check is of clean faces. Among spectators only two values were checked, water's binding among O on Ru and CO's barrier to burning among O on Rh (with 0.44 of a layer, against the measured 0.5), and the mean absolute error was 0.18 eV (20% of the mean size) in rev-vdW-DF2, 0.33 (37%) in r²SCAN+rVV10, 0.18 (21%) in optB88-vdW and 0.27 (30%) in RPBE. These are too few for a pass.", "A lower arrangement may exist. A fragment that is no step's reactant has seldom had such a start.", "Of 161 random states and tops on covered faces, a search twice as long from another seed found one lower by over 0.1 eV for 29 (18%), by 1.12 eV at most, and only a higher one for 25. It found one for 1 of the 2 that had none.", "In 14 random cases with no spin in the narrower cells, VASP's r²SCAN+rVV10 gave the saddles' heights over their two ends within 0.008 eV of this program's on average (1.0% of their mean size), and 0.04 eV at worst."], "search": "The learned potential PET-MAD relaxed 66 starts, and then 32 changes to the lowest. Another learned potential relaxed the lowest again. DFT relaxed 5 of the proposed structures. The given state is from one that was taken from the path of a step.", "reaction": "NH3(g) → NH3*", "its_energy_eV": {"covered": {"rev-vdW-DF2": -1.68, "r²SCAN+rVV10": -1.83, "optB88-vdW": -1.59, "RPBE": -0.85, "range": "0.98 eV, 66% of their mean size (0.24 eV without RPBE)", "signs": "agree"}, "clean": {"rev-vdW-DF2": -1.35, "r²SCAN+rVV10": -1.48, "optB88-vdW": -1.33, "RPBE": -0.85}}, "rise_from_the_clean_face_eV": {"rev-vdW-DF2": -0.34, "r²SCAN+rVV10": -0.35, "optB88-vdW": -0.26, "RPBE": -0.01, "range": "0.34 eV, 142% of their mean size (0.09 eV without RPBE)", "signs": "too near zero to tell"}, "in_rev-vdW-DF2": {"bonded": "N to 1 Ru", "bonded_on_the_clean_face": "N to 1 Ru", "bonds_to_the_slab_Å": {"N1–Ru(s)": [2.19]}, "own_bonds_Å": {"N1–H2": 1.02, "N1–H3": 1.02, "N1–H4": 1.03}, "bader_charge_e": 0.15, "bader_charges_e": {"N1": -1.04, "H2": 0.38, "H3": 0.38, "H4": 0.43}, "work_function_eV": {"the_layer_alone": 4.04, "with_it": 4.03}, "wavenumbers_cm-1": "54 153 215 348 572 673 1168 1585 1608 3227 3398 3453", "to_the_nearest_spectators_Å": ["H4–O(l) 2.01", "H3–H(l) 3.15", "H2–H(l) 4.38"], "structure_Å": "N1 0.00 0.00 2.13; H2 -0.92 0.22 2.51; H3 0.68 0.64 2.56; H4 0.25 -0.97 2.37; Ru(s) 0.01 0.21 -0.05; O(l) 1.08 -2.76 1.95; H(l) 3.70 0.30 1.72; H(l) -3.51 -3.30 2.18"}, "notes": ["Some of the clean face's values are from a cell of another width."], "run_times": ["a search for a fragment's layers with the learned potential PET-MAD (240 atoms): 7,437 s on 16 vCPUs (AMD EPYC).", "anneals by molecular dynamics, and relaxations with a learned potential, and not DFT (142 atoms): 126 s on one shared H100.", "relaxations with a learned potential, and not DFT, 2 runs (142 to 146 atoms): 3 s each on one shared H100.", "rev-vdW-DF2 relaxation of a slab in our DFT code, 9 runs (142 to 146 atoms): 203 to 1,278 s each on 16 vCPUs (AMD EPYC, Intel Xeon).", "rev-vdW-DF2 single point on a slab in our DFT code, with a search for lower electronic states, 4 runs (142 to 146 atoms): 78 to 883 s each on 16 vCPUs (AMD EPYC, Intel Xeon).", "a search for a fragment's poses with the learned potential PET-MAD (104 atoms): 125 s on 16 vCPUs (Intel Xeon).", "a search for a fragment's poses among spectators with the learned potential PET-MAD (146 atoms): 1,042 s on 16 vCPUs (Intel Xeon).", "r²SCAN+rVV10 single point on a slab in our DFT code, with a search for lower electronic states, 2 runs (142 to 146 atoms): 648 to 1,121 s each on 16 vCPUs (Intel Xeon).", "optB88-vdW single point on a slab in our DFT code, with a search for lower electronic states, 2 runs (142 to 146 atoms): 86 to 242 s each on 16 vCPUs (AMD EPYC, Intel Xeon).", "RPBE single point on a slab in our DFT code, with a search for lower electronic states, 2 runs (142 to 146 atoms): 64 to 223 s each on 16 vCPUs (AMD EPYC, Intel Xeon).", "rev-vdW-DF2 force constants of an adsorbate by finite differences in our DFT code (146 atoms): 3,193 s on 16 vCPUs (Intel Xeon)."]}